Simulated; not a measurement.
{"formula": "Sr2NiTeO6", "space_group": "C2/m", "property": "effective masses", "method": {"name": "r²SCAN+U without spin–orbit coupling or phonons, as the bare bands' conductivity masses, averaged over each edge's carriers at 300 K", "program": "The DFT code and BoltzTraP2 26.3.1", "known_error": "We have no test on magnets, whose masses depend strongly on the functional and the U."}, "notes": ["A carrier's mass is the harmonic mean over directions.", "The distance to the next band is the least at one k-point, among the states within 0.1 eV of the edge.", "The masses are averaged over magnetic domains.", "The moments are held in their order, which a real crystal may have lost at 300 K. Another order, even of nearly the same energy, can halve or double a heavy mass.", "These masses can depend strongly on the U, and with the same U two codes differed by a quarter in one of our tests. Real carriers in such a crystal may hop as small polarons, which are left out.", "The remaining notes are on the crystal's structure and ground state.", "In our tests on oxides of divalent Mn or Ni, the gap in r²SCAN with a U was mostly too narrow, by up to 1.8 eV.", "r²SCAN+U can choose the wrong magnetic order, or give one to a crystal that really has none."], "structure": {"cell": {"a": 9.681, "b": 5.584, "c": 5.648, "beta": 125.54}, "sites": [["Sr", "4i", 0.2503, 0, 0.7475], ["Ni", "2a", 0, 0, 0], ["Te", "2d", 0, 0.5, 0.5], ["O", "4i", 0.2596, 0, 0.2026], ["O", "8j", 0.0303, 0.258, 0.2915]], "relaxed_in": "r²SCAN+U (U = 2.4 eV on Ni)", "starting_structure": "a calculated one from the Materials Project"}, "values": {"electron_mass_mₑ": 0.41, "electron_masses_by_direction_mₑ": {"along b": 0.38, "at 12° from c": 0.43, "at 12° from the normal to the bc plane": 0.44}, "electron_density_of_states_mass_mₑ": 0.41, "effective_density_of_conduction_states_at_300_K_per_cm3": 6.5e+18, "distance_to_the_next_conduction_band_of_its_spin_eV": 0.61, "hole_mass_mₑ": 1.8, "hole_masses_by_direction_mₑ": {"at 2° from the normal to the bc plane": 1.3, "along b": 2.2, "at 2° from c": 2.4}, "hole_density_of_states_mass_mₑ": 3.2, "effective_density_of_valence_states_at_300_K_per_cm3": 1.4e+20, "distance_to_the_next_valence_band_of_its_spin_eV": 0.0}, "ground_state": {"method": "r²SCAN+U", "program": "dft", "energy_above_hull_meV_per_atom": 0, "magnetic_order": "antiferromagnetic"}, "notes_on_the_results": {"notes": ["The magnetic cell is twice as large as the crystal's primitive cell. That folds the bands, so the next band can be the same one, brought from another wavevector."]}, "run_times": {"this_property": ["r²SCAN+U single point with band energies, 5 runs (20 atoms, 192 k-points, spin-polarised): from 58 s (bands at 110 k-points) to 3.9 min (bands at 320 k-points) on 16 vCPUs, summing to 9.3 min.", "BoltzTraP2, band interpolation and Boltzmann transport (20 atoms, 16 bands, 642 irreducible k-points): 10 s on 4 vCPUs (Intel Xeon).", "Together these used 2.5 vCPU-hours."]}}